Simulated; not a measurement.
{"formula": "As2TeSe6", "space_group": "C2/m", "property": "one free layer's structure and bands, and the energy to peel it off the crystal", "method": {"name": "r²SCAN+rVV10", "program": "dft", "known_error": "In our tests its exfoliation energies lay within the wide scatter of measurements for three crystals and 35% under the one measurement for a fourth, and of gapless layers only graphene has been compared, whose work function it put 0.3 eV too low."}, "notes": ["The layer's values leave out spin–orbit coupling.", "The shortest contact between the crystal's layers is Se–Se.", "The layer was relaxed with about 14 Å of vacuum between its images, keeping its symmetry, and wasn't tested for distortions or unstable vibrations. Its cell is converged to about 0.3% by its stress, with any steps made between relaxations in fixed cells.", "The space group and the ground state are the bulk crystal's, as are the sizes of the errors in the later notes, though their warnings about the method hold for the layer too."], "structure": {"free_layer": {"layer_group_in_its_standard_setting": "c2/m11", "cell": {"a": 3.682, "b": 9.766, "gamma": 100.86}, "columns": ["element", "x", "y", "height_Å"], "atoms": [["As", 0.3296, 0.6591, -0.03], ["As", 0.6704, 0.3409, 0.03], ["Te", 0.0, 0.0, 0.0], ["Se", 0.5599, 0.1197, -1.681], ["Se", 0.8833, 0.7665, -1.621], ["Se", 0.223, 0.446, -1.558], ["Se", 0.777, 0.554, 1.558], ["Se", 0.1167, 0.2335, 1.621], ["Se", 0.4401, 0.8803, 1.681]], "relaxed_in": "r²SCAN+rVV10"}, "bulk_crystal": {"cell": {"a": 16.197, "b": 3.712, "c": 7.489, "beta": 103.82}, "sites": [["As", "4i", 0.3286, 0, 0.6611], ["Te", "2a", 0, 0, 0], ["Se", "4i", 0.1662, 0, 0.5869], ["Se", "4i", 0.1763, 0, 0.0881], ["Se", "4i", 0.4977, 0, 0.2709]], "relaxed_in": "r²SCAN+rVV10", "starting_structure": "a calculated one from the Alexandria database"}}, "values": {"exfoliation_energy_meV_per_Å2": 23.1, "exfoliation_energy_meV_per_atom": 92, "layer_band_gap_eV": 0.0, "layer_states_at_fermi_level_per_eV_per_atom": 0.43, "layer_work_function_eV": 5.58, "layer_magnetic_order": "none", "layer_thickness_between_outermost_nuclei_Å": 3.36, "layer_strain_when_freed_percent": {"least": -0.8, "greatest": -0.4}, "layer_spacing_in_the_crystal_Å": 6.12, "shortest_contact_between_layers_Å": 3.41}, "ground_state": {"method": "r²SCAN+rVV10", "program": "dft", "energy_above_hull_meV_per_atom": 80, "magnetic_order": "none"}, "run_times": {"this_property": ["r²SCAN+rVV10 single point, 10 runs (9 atoms): from 12 s (90 k-points, cell with vacuum) to 95 s (990 k-points) on 16 vCPUs, summing to 8.0 min.", "r²SCAN+rVV10 relaxation in a fixed cell, 5 runs (9 atoms, 90 k-points, cell with vacuum, 4 steps): 14 to 20 s each on 16 vCPUs (AMD EPYC), summing to 91 s.", "r²SCAN+rVV10 single point with band energies (9 atoms, 90 k-points, bands at 123 k-points, cell with vacuum): 20 s on 16 vCPUs (AMD EPYC).", "Together these used 2.6 vCPU-hours."]}}